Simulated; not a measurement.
{"formula": "Sb2Te3", "space_group": "R-3m", "property": "Mössbauer parameters", "of": {"nucleus": "121Sb"}, "method": {"name": "r²SCAN+rVV10", "program": "dft", "known_error": "In our tests its isomer shifts missed 16 measured ones by 0.5 mm/s on average, and its quadrupole couplings missed 83 measured ones of various elements, three of them Sb's, by 10% in the median."}, "notes": ["The parameters are for atoms at rest. The coupling is eQVzz, for a tabulated quadrupole moment Q of −543 mb (Stone, IAEA, INDC(NDS)-0833, 2021).", "The isomer shift is against InSb, from the density at the nucleus by a straight line that is fitted to measured shifts. In our tests that line put InSb itself at +0.47 mm/s, and not at zero. How well it ranks similar crystals hasn't been tested.", "Spin–orbit coupling is left out, which can move the gradients at and beside Sb and Te. In our tests it moved some heavy elements' by next to nothing, and Bi's in Bi₂Se₃ by over half.", "The remaining notes are on the crystal's structure and ground state.", "The ground state's two gaps alone don't show whether spin–orbit coupling has inverted the bands.", "Without spin–orbit coupling, a narrow gap in r²SCAN+rVV10 of a compound of Sb, Te, Hg or Tl can be too wide as well as too narrow.", "With spin–orbit coupling a gap in r²SCAN+rVV10 is usually too narrow, unless the bands are inverted, so it needn't be nearer the real one than the gap without."], "caution": "The crystal's structure or ground state is in some doubt; see the notes after the results.", "values": {"sites": {"Sb": {"isomer_shift_mm_per_s": -6.12, "quadrupole_coupling_mm_per_s": -0.43, "Vzz_1e21_V_per_m2": 0.98, "asymmetry": 0, "Vzz_axis": "along c"}}}, "structure": {"cell": {"a": 4.284, "c": 31}, "sites": [["Sb", "6c", 0, 0, 0.3971], ["Te", "3a", 0, 0, 0], ["Te", "6c", 0, 0, 0.2148]], "relaxed_in": "r²SCAN+rVV10", "starting_structure": "a measured one from the Crystallography Open Database"}, "measured": ["The measured isomer shift of its Sb atoms is −6.7 ± 0.2 mm/s, against InSb at liquid-nitrogen temperature, by Mössbauer spectroscopy (Della Valle, thesis, 1971)."], "ground_state": {"method": "r²SCAN+rVV10", "program": "dft", "energy_above_hull_meV_per_atom": 0, "magnetic_order": "none"}, "notes_on_the_results": {"notes": ["By Löwdin's projections, Sb's valence shell holds 1.93 s and 2.76 p electrons, of which the p orbital along the axis of Vzz holds 0.91 electrons, and the two across it 0.92 each on average. These counts move charge from anions to cations, so they compare only between sites with like neighbours, and to about 0.03 electron. So small an imbalance says little about the gradient. In a few test crystals an s electron was worth about −19 mm/s of shift, and a p electron +1.", "The remaining notes are on the crystal's structure and ground state.", "Learned potentials relaxed some other structures of this formula and put them higher, and DFT didn't calculate them, so one may still be lower."]}, "run_times": {"this_property": ["r²SCAN+rVV10 single point with electric field gradients (5 atoms, 338 k-points): 22 s on 4 vCPUs (AMD EPYC).", "r²SCAN+rVV10 single point (5 atoms, 338 k-points): 29 s on 4 vCPUs (AMD EPYC).", "Together these used 3.4 vCPU-minutes."]}}